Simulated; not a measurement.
{"formula": "Sr2CaP2", "space_group": "Cmc2_1", "property": "dielectric response", "method": {"name": "r²SCAN perturbation theory for the field, and r²SCAN+rVV10 finite displacements for the vibrations, at 0 K", "program": "dft", "known_error": "In our tests against measurements, in r²SCAN, electronic permittivities of main-group and closed-shell compounds were typically 4% too high (65 crystals), and static ones under 20 were 4% off (85, mostly measured at room temperature)."}, "notes": ["The indices and the reflectance, at normal incidence, hold well below the gap and above the vibrations, and the polarisability is by Clausius and Mossotti's relation. A single permittivity is a mean over directions, and the single index and the reflectance follow from the mean electronic permittivity. The principal indices are listed lowest first, and the birefringence is their spread.", "Tensors have x along a and y in the plane of a and b, and a Born tensor is that of the atom at its site's listed position, with a row for each direction of the field. An element's sites are numbered in the structure's order.", "The listed frequencies are harmonic, at Γ and transverse, with each degenerate set given once. Stability away from Γ wasn't calculated.", "The static permittivity is for a cell that keeps its shape, so it leaves out any part from a piezoelectric strain.", "The remaining notes are on the crystal's structure and ground state.", "The gap in r²SCAN+rVV10 is typically 20 to 30% too narrow, by our tests."], "structure": {"cell": {"a": 4.49, "b": 17.116, "c": 7.728}, "sites": [["Sr", "4a", 0, 0.0436, 0], ["Sr", "4a", 0, 0.2034, 0.3419], ["Ca", "4a", 0, 0.4033, 0.1477], ["P", "4a", 0, 0.1792, 0.7453], ["P", "4a", 0, 0.4407, 0.7902]], "relaxed_in": "r²SCAN+rVV10", "starting_structure": "a calculated one, made by putting other elements into a structure from the Materials Project or the Crystallography Open Database and relaxing it with the learned potential PET-OMat"}, "values": {"static_permittivity": 14.4, "electronic_permittivity": 6.37, "ionic_permittivity": 8.0, "refractive_index": 2.52, "principal_refractive_indices": [2.511, 2.522, 2.541], "birefringence": 0.03, "reflectance_below_the_gap": 0.187, "electronic_polarisability_Å3_per_formula_unit": 22.8, "static_permittivity_tensor": [[15.0, 0, 0], [0, 13.6, 0], [0, 0, 14.6]], "electronic_permittivity_tensor": [[6.36, 0, 0], [0, 6.31, 0], [0, 0, 6.46]], "born_charges_e": [{"site": "Sr1", "mean": 2.16, "tensor": [[2.33, 0, 0], [0, 1.76, -0.12], [0, -0.09, 2.38]]}, {"site": "Sr2", "mean": 2.3, "tensor": [[2.33, 0, 0], [0, 2.56, -0.3], [0, -0.3, 2.0]]}, {"site": "Ca", "mean": 1.7, "tensor": [[1.68, 0, 0], [0, 1.69, 0.01], [0, -0.07, 1.74]]}, {"site": "P1", "mean": -3.03, "tensor": [[-3.09, 0, 0], [0, -3.15, -0.14], [0, -0.12, -2.85]]}, {"site": "P2", "mean": -3.13, "tensor": [[-3.24, 0, 0], [0, -2.87, 0.43], [0, 0.17, -3.27]]}], "infrared_active_frequencies_cm-1": [76, 78, 81, 92, 106, 122, 126, 144, 152, 153, 162, 162, 178, 181, 205, 210, 235, 256, 260, 283, 285, 306], "permittivity_that_each_adds": [0.59, 0.27, 0.24, 0.0, 0.01, 0.0, 0.04, 0.1, 1.02, 2.16, 0.01, 0.65, 0.53, 0.23, 0.29, 0.35, 0.19, 0.3, 0.23, 0.17, 0.16, 0.43], "other_optical_frequencies_cm-1": [84, 91, 141, 152, 306], "highest_polar_longitudinal_frequency_cm-1": 346}, "ground_state": {"method": "r²SCAN+rVV10", "program": "dft", "energy_above_hull_meV_per_atom": 23, "magnetic_order": "none"}, "notes_on_the_results": {"notes": ["Of the 8.00 that the ions add to the mean permittivity, 2.16 comes from the vibration at 153 cm⁻¹ (kinetic energy 62% P and 33% Sr), 1.02 from that at 152 cm⁻¹ (44% Sr, 40% P and 16% Ca) and 0.65 from that at 162 cm⁻¹ (45% Sr, 28% Ca and 27% P). The lowest vibration that adds 0.1 or more is at 76 cm⁻¹ (78% Sr and 13% Ca), and adds 0.59. The polar vibrations' mean frequency, weighted by what each adds and taken over inverse squares, is 139 cm⁻¹.", "The lowest optical vibration's kinetic energy is 78% Sr and 13% Ca, and the highest one's 56% P and 44% Ca."]}, "run_times": {"this_property": ["r²SCAN+rVV10 finite-difference Γ-point phonons with their ground state (10 atoms, 48 k-points): 53 s on 16 vCPUs (AMD EPYC).", "r²SCAN DFPT permittivity and Born charges with their ground state (10 atoms, 48 k-points, 384-point k-mesh for the density and further k-points of its own for the field's response): 58 s on 16 vCPUs (AMD EPYC).", "Together these used 30 vCPU-minutes."]}}